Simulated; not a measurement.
{"formula": "WMoSe4", "space_group": "P-3m1", "property": "effective masses", "method": {"name": "r²SCAN+rVV10 without spin–orbit coupling or phonons, as the bare bands' conductivity masses, averaged over each edge's carriers at 300 K", "program": "The DFT code and BoltzTraP2 26.3.1", "known_error": "In our tests against HSE06 with spin–orbit coupling, r²SCAN's mean masses were 8% off for the electrons of 12 semiconductors and 13% off for the holes of nine, which were mostly too light."}, "notes": ["A carrier's mass is the harmonic mean over directions.", "The distance to the next band is the least at one k-point, among the states within 0.1 eV of the edge.", "A density-of-states mass gives the effective density of states at 300 K, and can lie under the conductivity mass where a band isn't parabolic.", "Spin–orbit coupling on its heavy atoms can change the masses markedly.", "Coordinates of k are in the reciprocal axes of the conventional cell."], "caution": "The crystal's structure or ground state is in some doubt; see the notes after the results.", "structure": {"cell": {"a": 3.303, "c": 26.241}, "sites": [["W", "2d", "1/3", "2/3", 0.1252], ["Mo", "2d", "1/3", "2/3", 0.6247], ["Se", "2d", "1/3", "2/3", 0.3121], ["Se", "2d", "1/3", "2/3", 0.4384], ["Se", "2d", "1/3", "2/3", 0.8113], ["Se", "2d", "1/3", "2/3", 0.9382]], "relaxed_in": "r²SCAN+rVV10", "starting_structure": "a calculated one from the Alexandria database"}, "values": {"electron_mass_mₑ": 0.78, "electron_masses_by_direction_mₑ": {"in the ab plane": 0.64, "along c": 1.4}, "electron_density_of_states_mass_mₑ": 2.2, "effective_density_of_conduction_states_at_300_K_per_cm3": 8.4e+19, "conduction_bottom_at": "near k = (0.19, 0.19, 0)", "distance_to_the_next_conduction_band_eV": 0.15, "hole_mass_mₑ": 1.2, "hole_masses_by_direction_mₑ": {"in the ab plane": 0.82, "along c": 7.1}, "hole_density_of_states_mass_mₑ": 1.0, "effective_density_of_valence_states_at_300_K_per_cm3": 2.5e+19, "valence_top_at": "Γ", "distance_to_the_next_valence_band_eV": 0.09}, "ground_state": {"method": "r²SCAN+rVV10", "program": "dft", "energy_above_hull_meV_per_atom": 1, "magnetic_order": "none"}, "notes_on_the_results": {"notes": ["The remaining notes are on the crystal's structure and ground state.", "At its size, the gap in r²SCAN+rVV10 is typically 20 to 40% too narrow, by our tests, and can be under half the real one."]}, "run_times": {"this_property": ["r²SCAN+rVV10 single point with band energies, 3 runs (12 atoms, 49 k-points): from 7 s (bands at 3 k-points) to 14 s (bands at 40 k-points) on 4 vCPUs (AMD EPYC), summing to 30 s.", "r²SCAN+rVV10 single point with band energies, 4 runs (12 atoms, 49 k-points): from 12 s (bands at 137 k-points) to 18 s (bands at 320 k-points) on 16 vCPUs (AMD EPYC), summing to 57 s.", "BoltzTraP2, band interpolation and Boltzmann transport (12 atoms, 7 bands, 292 irreducible k-points): 42 s on 4 vCPUs (AMD EPYC).", "Together these used 20 vCPU-minutes."]}}